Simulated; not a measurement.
{"material": "Al₀.₁₂₅Ga₀.₈₇₅N/Al₀.₆₂₅Ga₀.₃₇₅N on AlN(0001)", "family": "junctions of wurtzite nitrides and oxides", "design": {"substrate": "AlN", "face": "0001", "first": "Al0.125Ga0.875N", "second": "Al0.625Ga0.375N"}, "junction": "Al₀.₁₂₅Ga₀.₈₇₅N/Al₀.₆₂₅Ga₀.₃₇₅N on AlN(0001)", "substrate": "AlN", "face": "0001", "method": "VASP. Each layer is strained to the substrate's lattice and relaxed in r²SCAN+rVV10. Its band edges are HSE06's, plus the shift that spin–orbit coupling gives the valence edge in r²SCAN. A superlattice of the two, relaxed in r²SCAN, lines them up. An alloy's conduction edge is the centre of its lowest unfolded valley.", "check_against_measurements": {"summary": "Against ten measured wurtzite junctions, all with GaN or ZnO as one side, changes in the barrier for holes were worse than predicting none. That comes from ScAlN on GaN, which missed a second-hand value (Jin et al., 2020, as quoted by Lonergan et al., 2026) by 0.79 eV. Our DFT code gives the same barrier within 0.01, and the cause is unchecked. Scandium was left out of these rules after that was seen. The other nine missed by 0.07 on average, where their measured barriers average only 0.11 and none is over 0.25, so they miss the bar too. Of four barriers for electrons, two came out at about half the measured value, and one at over twice it. Larger barriers are unchecked, and the gaps weren't scored.", "properties": {"barrier for electrons": {"bar": "missed, with only four measured junctions against the six needed, which were 0.18 eV off on barriers that average 0.33", "least_change_taken_as_resolved": "0.35 eV"}, "barrier for holes": {"bar": "missed, with an error in a change of 0.25 eV, or 0.09 without one junction with scandium, where predicting no change has 0.17 and the bar is half of that", "least_change_taken_as_resolved": "0.35 eV"}}, "failed": {"barrier for holes, counting one junction with scandium, which was then left out of the family": "an error in a change of 0.25 eV, against a bar of 0.09 and 0.17 for predicting no change"}}, "limits": "The atoms are at rest and the interfaces abrupt. Each layer is taken as coherent and uniform, whether or not it could be grown so. This method's gaps are mostly too small, by up to about 0.3 eV in cubic III–V compounds, 0.5 in cubic II–VI ones and 0.9 in ZnO, so it can close a narrow gap that is really open. On this polar face the layers' polarisation gives them fields. The barriers are the steps at the interfaces, without those. An alloy's small cell can split its top valence bands without any strain, which lifts its valence edge. The small cell also mixes the valleys, so the conduction edge can lie 0.3 eV above the cell's lowest level, and is then uncertain by about 0.1. The line-up is the mean over two cuts of the alloy's cell, of which the first is shown.", "definition": "A barrier is the step in energy that a carrier meets in passing from the first layer into the second, as the mean of the superlattice's two interfaces. For electrons it is the second layer's conduction edge less the first's, and for holes the first layer's valence edge less the second's.", "barriers_eV": {"HSE06": {"electrons": 0.629, "holes": 0.479}, "HSE06 with spin–orbit coupling": {"electrons": 0.629, "holes": 0.478}}, "alignment_as_calculated": "of type I, with both carriers in the first layer", "fields_along_0001_in_the_superlattices_layers_MV_per_cm": [-2.4, 2.4], "first_layer": {"material": "Al0.125Ga0.875N", "cell": "one special quasirandom structure of 32 atoms", "unstrained_a_by_Vegards_law_A": 3.172, "mean_strain_in_plane_percent": -2.21, "strain_along_growth_axis_percent": 1.15, "mean_tensile_stress_in_plane_GPa": -10.7, "mean_bond_lengths_A": {"Al–N": 1.874, "Ga–N": 1.925}, "band_gap_eV": {"HSE06": 3.584, "HSE06 with spin–orbit coupling": 3.584}, "HSE06_valleys_above_conduction_edge_eV": {"Γ": [0.0], "U": [1.81, 1.82, 1.81], "K": [2.38], "M": [3.08, 3.09, 3.08]}, "r2SCAN_splitting_of_top_two_valence_bands_by_strain_and_the_cells_low_symmetry_eV": 0.007, "structure_before_relaxing": {"cell_A": [[6.204, 0.0, 0.0], [-3.102, 5.373, 0.0], [0.0, 0.0, 10.449]], "symbols": ["Al", "N", "Ga", "N", "Ga", "N", "Ga", "N", "Ga", "N", "Al", "N", "Ga", "N", "Ga", "N", "Ga", "N", "Ga", "N", "Ga", "N", "Ga", "N", "Ga", "N", "Ga", "N", "Ga", "N", "Ga", "N"], "positions_A": [[-0.0, 1.791, 1.306], [-0.0, 1.791, 3.265], [1.551, 0.895, 3.918], [1.551, 0.895, 0.653], [-0.0, 1.791, 6.531], [-0.0, 1.791, 8.49], [1.551, 0.895, 9.143], [1.551, 0.895, 5.878], [-1.551, 4.477, 1.306], [-1.551, 4.477, 3.265], [-0.0, 3.582, 3.918], [-0.0, 3.582, 0.653], [-1.551, 4.477, 6.531], [-1.551, 4.477, 8.49], [-0.0, 3.582, 9.143], [-0.0, 3.582, 5.878], [3.102, 1.791, 1.306], [3.102, 1.791, 3.265], [4.653, 0.895, 3.918], [4.653, 0.895, 0.653], [3.102, 1.791, 6.531], [3.102, 1.791, 8.49], [4.653, 0.895, 9.143], [4.653, 0.895, 5.878], [1.551, 4.477, 1.306], [1.551, 4.477, 3.265], [3.102, 3.582, 3.918], [3.102, 3.582, 0.653], [1.551, 4.477, 6.531], [1.551, 4.477, 8.49], [3.102, 3.582, 9.143], [3.102, 3.582, 5.878]]}, "structure_after_relaxing": {"cell_A": [[6.204, 0.0, 0.0], [-3.102, 5.373, 0.0], [0.0, 0.0, 10.429]], "symbols": ["Al", "N", "Ga", "N", "Ga", "N", "Ga", "N", "Ga", "N", "Al", "N", "Ga", "N", "Ga", "N", "Ga", "N", "Ga", "N", "Ga", "N", "Ga", "N", "Ga", "N", "Ga", "N", "Ga", "N", "Ga", "N"], "positions_A": [[-0.0, 1.793, 1.318], [-0.0, 1.831, 3.21], [1.543, 0.899, 3.911], [1.514, 0.913, 0.668], [0.0, 1.799, 6.52], [-0.0, 1.794, 8.457], [1.546, 0.895, 9.147], [1.549, 0.897, 5.851], [-1.548, 4.477, 1.325], [-1.518, 4.459, 3.269], [-0.0, 3.574, 3.9], [0.0, 3.542, 0.662], [-1.541, 4.474, 6.517], [-1.545, 4.478, 8.462], [-0.0, 3.579, 9.149], [0.0, 3.578, 5.79], [3.102, 1.79, 1.312], [3.102, 1.792, 3.247], [4.66, 0.899, 3.911], [4.69, 0.913, 0.668], [3.102, 1.788, 6.53], [3.102, 1.787, 8.473], [4.658, 0.895, 9.147], [4.655, 0.897, 5.851], [1.548, 4.477, 1.325], [1.518, 4.459, 3.269], [3.102, 3.584, 3.923], [3.102, 3.585, 0.644], [1.541, 4.474, 6.517], [1.545, 4.478, 8.462], [3.102, 3.584, 9.133], [3.102, 3.581, 5.861]]}}, "second_layer": {"material": "Al0.625Ga0.375N", "cell": "one special quasirandom structure of 32 atoms", "unstrained_a_by_Vegards_law_A": 3.132, "mean_strain_in_plane_percent": -0.96, "strain_along_growth_axis_percent": 0.65, "mean_tensile_stress_in_plane_GPa": -4.4, "mean_bond_lengths_A": {"Al–N": 1.884, "Ga–N": 1.933}, "band_gap_eV": {"HSE06": 4.692, "HSE06 with spin–orbit coupling": 4.692}, "HSE06_valleys_above_conduction_edge_eV": {"Γ": [0.0], "U": [1.19, 1.21, 1.19], "K": [1.5], "M": [2.11, 2.19, 2.11]}, "r2SCAN_splitting_of_top_two_valence_bands_by_strain_and_the_cells_low_symmetry_eV": 0.086, "structure_before_relaxing": {"cell_A": [[6.204, 0.0, 0.0], [-3.102, 5.373, 0.0], [0.0, 0.0, 10.156]], "symbols": ["Al", "N", "Al", "N", "Al", "N", "Ga", "N", "Al", "N", "Ga", "N", "Ga", "N", "Al", "N", "Al", "N", "Al", "N", "Al", "N", "Ga", "N", "Al", "N", "Ga", "N", "Ga", "N", "Al", "N"], "positions_A": [[-0.0, 1.791, 1.27], [-0.0, 1.791, 3.174], [1.551, 0.895, 3.809], [1.551, 0.895, 0.635], [-0.0, 1.791, 6.348], [-0.0, 1.791, 8.252], [1.551, 0.895, 8.887], [1.551, 0.895, 5.713], [-1.551, 4.477, 1.27], [-1.551, 4.477, 3.174], [-0.0, 3.582, 3.809], [-0.0, 3.582, 0.635], [-1.551, 4.477, 6.348], [-1.551, 4.477, 8.252], [-0.0, 3.582, 8.887], [-0.0, 3.582, 5.713], [3.102, 1.791, 1.27], [3.102, 1.791, 3.174], [4.653, 0.895, 3.809], [4.653, 0.895, 0.635], [3.102, 1.791, 6.348], [3.102, 1.791, 8.252], [4.653, 0.895, 8.887], [4.653, 0.895, 5.713], [1.551, 4.477, 1.27], [1.551, 4.477, 3.174], [3.102, 3.582, 3.809], [3.102, 3.582, 0.635], [1.551, 4.477, 6.348], [1.551, 4.477, 8.252], [3.102, 3.582, 8.887], [3.102, 3.582, 5.713]]}, "structure_after_relaxing": {"cell_A": [[6.204, 0.0, 0.0], [-3.102, 5.373, 0.0], [0.0, 0.0, 10.164]], "symbols": ["Al", "N", "Al", "N", "Al", "N", "Ga", "N", "Al", "N", "Ga", "N", "Ga", "N", "Al", "N", "Al", "N", "Al", "N", "Al", "N", "Ga", "N", "Al", "N", "Ga", "N", "Ga", "N", "Al", "N"], "positions_A": [[0.0, 1.791, 1.277], [0.0, 1.751, 3.165], [1.551, 0.898, 3.792], [1.551, 0.901, 0.69], [-0.0, 1.784, 6.332], [-0.0, 1.829, 8.224], [1.551, 0.906, 8.906], [1.551, 0.931, 5.697], [-1.551, 4.474, 1.25], [-1.551, 4.517, 3.137], [-0.0, 3.582, 3.792], [0.0, 3.573, 0.646], [-1.551, 4.483, 6.366], [-1.551, 4.441, 8.319], [0.0, 3.573, 8.91], [0.0, 3.547, 5.73], [3.102, 1.791, 1.277], [3.102, 1.751, 3.165], [4.653, 0.898, 3.792], [4.653, 0.901, 0.69], [3.102, 1.784, 6.332], [3.102, 1.829, 8.224], [4.653, 0.906, 8.906], [4.653, 0.931, 5.697], [1.551, 4.474, 1.25], [1.551, 4.517, 3.137], [3.102, 3.582, 3.792], [3.102, 3.573, 0.646], [1.551, 4.483, 6.366], [1.551, 4.441, 8.319], [3.102, 3.573, 8.91], [3.102, 3.547, 5.73]]}}, "superlattice_before_relaxing": {"cell_A": [[6.204, 0.0, 0.0], [-3.102, 5.373, 0.0], [0.0, 0.0, 30.889]], "symbols": ["Al", "N", "Ga", "N", "Ga", "N", "Ga", "N", "Ga", "N", "Al", "N", "Ga", "N", "Ga", "N", "Ga", "N", "Ga", "N", "Ga", "N", "Ga", "N", "Ga", "N", "Ga", "N", "Ga", "N", "Ga", "N", "Al", "N", "Ga", "N", "Ga", "N", "Al", "N", "Ga", "N", "Ga", "N", "Ga", "N", "Ga", "N", "Al", "N", "Al", "N", "Al", "N", "Ga", "N", "Al", "N", "Ga", "N", "Ga", "N", "Al", "N", "Al", "N", "Al", "N", "Al", "N", "Ga", "N", "Al", "N", "Ga", "N", "Ga", "N", "Al", "N", "Al", "N", "Al", "N", "Al", "N", "Ga", "N", "Al", "N", "Al", "N", "Al", "N", "Ga", "N"], "positions_A": [[-0.0, 1.793, 1.318], [0.0, 1.831, 3.21], [1.543, 0.899, 3.911], [1.514, 0.913, 0.668], [0.0, 1.799, 6.52], [-0.0, 1.794, 8.457], [1.546, 0.895, 9.147], [1.549, 0.897, 5.851], [-1.548, 4.477, 1.325], [-1.518, 4.459, 3.269], [-0.0, 3.574, 3.9], [0.0, 3.542, 0.662], [-1.541, 4.474, 6.517], [-1.545, 4.478, 8.462], [-0.0, 3.579, 9.149], [0.0, 3.578, 5.79], [3.102, 1.79, 1.312], [3.102, 1.792, 3.247], [4.66, 0.899, 3.911], [4.69, 0.913, 0.668], [3.102, 1.788, 6.53], [3.102, 1.787, 8.473], [4.658, 0.895, 9.147], [4.655, 0.897, 5.851], [1.548, 4.477, 1.325], [1.518, 4.459, 3.269], [3.102, 3.584, 3.923], [3.102, 3.585, 0.644], [1.541, 4.474, 6.517], [1.545, 4.478, 8.462], [3.102, 3.584, 9.133], [3.102, 3.581, 5.861], [-0.0, 1.793, 11.746], [0.0, 1.831, 13.639], [1.543, 0.899, 14.339], [1.514, 0.913, 11.096], [-1.548, 4.477, 11.753], [-1.518, 4.459, 13.698], [-0.0, 3.574, 14.329], [0.0, 3.542, 11.091], [3.102, 1.79, 11.741], [3.102, 1.792, 13.676], [4.66, 0.899, 14.339], [4.69, 0.913, 11.096], [1.548, 4.477, 11.753], [1.518, 4.459, 13.698], [3.102, 3.584, 14.351], [3.102, 3.585, 11.072], [0.0, 1.791, 16.919], [0.0, 1.751, 18.808], [1.551, 0.898, 19.435], [1.551, 0.901, 16.333], [0.0, 1.784, 21.975], [0.0, 1.829, 23.866], [1.551, 0.906, 24.548], [1.551, 0.931, 21.34], [-1.551, 4.474, 16.892], [-1.551, 4.517, 18.78], [-0.0, 3.582, 19.435], [0.0, 3.573, 16.288], [-1.551, 4.483, 22.009], [-1.551, 4.441, 23.961], [0.0, 3.573, 24.552], [0.0, 3.547, 21.372], [3.102, 1.791, 16.919], [3.102, 1.751, 18.808], [4.653, 0.898, 19.435], [4.653, 0.901, 16.333], [3.102, 1.784, 21.975], [3.102, 1.829, 23.866], [4.653, 0.906, 24.548], [4.653, 0.931, 21.34], [1.551, 4.474, 16.892], [1.551, 4.517, 18.78], [3.102, 3.582, 19.435], [3.102, 3.573, 16.288], [1.551, 4.483, 22.009], [1.551, 4.441, 23.961], [3.102, 3.573, 24.552], [3.102, 3.547, 21.372], [0.0, 1.791, 27.084], [0.0, 1.751, 28.972], [1.551, 0.898, 29.599], [1.551, 0.901, 26.497], [-1.551, 4.474, 27.057], [-1.551, 4.517, 28.944], [-0.0, 3.582, 29.599], [0.0, 3.573, 26.453], [3.102, 1.791, 27.084], [3.102, 1.751, 28.972], [4.653, 0.898, 29.599], [4.653, 0.901, 26.497], [1.551, 4.474, 27.057], [1.551, 4.517, 28.944], [3.102, 3.582, 29.599], [3.102, 3.573, 26.453]]}, "superlattice_after_relaxing": {"cell_A": [[6.204, 0.0, 0.0], [-3.102, 5.373, 0.0], [0.0, 0.0, 30.889]], "symbols": ["Al", "N", "Ga", "N", "Ga", "N", "Ga", "N", "Ga", "N", "Al", "N", "Ga", "N", "Ga", "N", "Ga", "N", "Ga", "N", "Ga", "N", "Ga", "N", "Ga", "N", "Ga", "N", "Ga", "N", "Ga", "N", "Al", "N", "Ga", "N", "Ga", "N", "Al", "N", "Ga", "N", "Ga", "N", "Ga", "N", "Ga", "N", "Al", "N", "Al", "N", "Al", "N", "Ga", "N", "Al", "N", "Ga", "N", "Ga", "N", "Al", "N", "Al", "N", "Al", "N", "Al", "N", "Ga", "N", "Al", "N", "Ga", "N", "Ga", "N", "Al", "N", "Al", "N", "Al", "N", "Al", "N", "Ga", "N", "Al", "N", "Al", "N", "Al", "N", "Ga", "N"], "positions_A": [[-0.0, 1.786, 1.294], [-0.0, 1.827, 3.198], [1.543, 0.9, 3.905], [1.514, 0.913, 0.619], [-0.0, 1.798, 6.519], [-0.0, 1.792, 8.465], [1.546, 0.894, 9.152], [1.549, 0.897, 5.853], [-1.548, 4.486, 1.32], [-1.518, 4.461, 3.27], [-0.0, 3.571, 3.888], [0.0, 3.545, 0.675], [-1.541, 4.472, 6.511], [-1.545, 4.477, 8.466], [-0.0, 3.578, 9.153], [-0.0, 3.575, 5.786], [3.102, 1.781, 1.291], [3.102, 1.787, 3.237], [4.661, 0.9, 3.905], [4.69, 0.913, 0.619], [3.102, 1.787, 6.531], [3.102, 1.786, 8.482], [4.658, 0.893, 9.152], [4.655, 0.897, 5.853], [1.548, 4.486, 1.32], [1.518, 4.461, 3.27], [3.102, 3.581, 3.911], [3.102, 3.586, 0.661], [1.541, 4.472, 6.511], [1.545, 4.477, 8.466], [3.102, 3.584, 9.133], [3.102, 3.578, 5.86], [-0.0, 1.794, 11.754], [-0.0, 1.833, 13.653], [1.543, 0.901, 14.35], [1.514, 0.912, 11.109], [-1.548, 4.475, 11.762], [-1.517, 4.457, 13.716], [-0.0, 3.573, 14.349], [-0.0, 3.542, 11.103], [3.102, 1.79, 11.748], [3.102, 1.793, 13.689], [4.661, 0.901, 14.35], [4.69, 0.912, 11.109], [1.548, 4.475, 11.762], [1.517, 4.457, 13.716], [3.102, 3.582, 14.37], [3.102, 3.585, 11.082], [0.0, 1.792, 16.899], [0.0, 1.752, 18.79], [1.551, 0.9, 19.429], [1.549, 0.9, 16.303], [0.0, 1.785, 21.975], [0.0, 1.829, 23.866], [1.552, 0.906, 24.555], [1.55, 0.933, 21.332], [-1.544, 4.479, 16.886], [-1.547, 4.52, 18.77], [0.0, 3.582, 19.43], [0.0, 3.576, 16.255], [-1.552, 4.483, 22.006], [-1.551, 4.441, 23.959], [0.0, 3.573, 24.556], [0.0, 3.547, 21.367], [3.102, 1.785, 16.906], [3.102, 1.749, 18.794], [4.653, 0.9, 19.429], [4.655, 0.9, 16.303], [3.102, 1.786, 21.973], [3.102, 1.83, 23.864], [4.652, 0.906, 24.555], [4.654, 0.933, 21.332], [1.544, 4.479, 16.886], [1.547, 4.52, 18.77], [3.102, 3.583, 19.422], [3.102, 3.579, 16.323], [1.552, 4.483, 22.006], [1.551, 4.441, 23.959], [3.102, 3.573, 24.558], [3.102, 3.547, 21.361], [0.0, 1.793, 27.092], [0.0, 1.754, 28.976], [1.547, 0.897, 29.61], [1.552, 0.901, 26.503], [-1.55, 4.473, 27.067], [-1.549, 4.516, 28.952], [-0.0, 3.581, 29.622], [0.0, 3.574, 26.454], [3.102, 1.792, 27.098], [3.102, 1.752, 28.988], [4.657, 0.897, 29.61], [4.652, 0.901, 26.503], [1.55, 4.473, 27.067], [1.549, 4.516, 28.952], [3.102, 3.586, 29.614], [3.102, 3.573, 26.458]]}, "run_times": ["r²SCAN+rVV10 relaxation of a strained layer in VASP, 2 runs (32 atoms): 875 to 1,243 s each on 16 vCPUs (AMD EPYC, Intel Xeon).", "r²SCAN and HSE06 levels of a strained layer in VASP, 2 runs (32 atoms): 1,803 to 3,158 s each on 16 vCPUs (AMD EPYC).", "r²SCAN levels of a strained layer, without and with spin–orbit coupling, in VASP, 2 runs (32 atoms): 700 to 1,049 s each on 16 vCPUs (AMD EPYC).", "r²SCAN relaxation of the superlattice in VASP, 2 runs (96 atoms): 1,194 to 1,878 s each on 60 vCPUs (AMD EPYC, Intel Xeon)."]}